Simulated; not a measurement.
{"formula": "Mg3RhIn2", "space_group": "Cmmm", "property": "relaxed structure and formation energy", "method": {"name": "r²SCAN", "program": "dft", "known_error": "On alloys and other crystals with few anions or none in our tests, it missed measured formation enthalpies by 0.05 eV per atom and volumes by 1.5% on average. Its competing phases and elements may have used any of our builds. Put on one zero, their energies agreed within 0.13 meV per atom in nine of ten, but about one magnetic run in fifty ended in another state."}, "notes": ["The hull is built from a list of measured and predicted phases of these elements, in the same method. Most of those were relaxed by a learned potential and then loosely by DFT, which in a few left the potential's cell as it was.", "In our tests the cohesive energies of 22 transition metals missed by 0.4 eV per atom on average, and a compound carries its elements' errors in proportion.", "The states at the Fermi level are averaged over about 0.1 eV.", "A label such as Mg1 counts that element's sites, in the structure's order.", "The formation energy is relative to hcp Mg, fcc Rh and tetragonal In.", "Our list of phases has no other structure of this formula, so none was compared."], "values": {"formation_energy_eV_per_atom": -0.281, "energy_above_hull_meV_per_atom": 56, "cohesive_energy_eV_per_atom": 2.84, "band_gap_eV": 0.0, "states_at_fermi_level_per_eV_per_atom": 0.38, "unenhanced_sommerfeld_coefficient_mJ_per_K2_per_mol_of_atoms": 0.89, "density_g_per_cm3": 5.72, "volume_Å3_per_atom": 19.61, "magnetic_order": "none", "dimensions_of_bonding": 3, "is_polar": false, "nearest_neighbours_Å": {"Mg–Rh": 2.76, "Mg–In": 2.86, "In–In": 3.03}, "neighbours": {"Mg1": "2 Rh at 2.80 Å, 6 In (2 at 2.93, 2 at 3.08 and 2 at 3.11 Å) and 4 Mg at 3.19 Å [cuboctahedron]", "Mg2": "3 Rh (2 at 2.76 and 1 at 2.78 Å), 5 In at 2.86 to 3.40 Å and 5 Mg (2 at 2.88, 2 at 3.19 and 1 at 3.33 Å)", "Rh": "8 Mg (4 at 2.76, 2 at 2.78 and 2 at 2.80 Å) and 2 In at 2.95 Å", "In1": "8 Mg (4 at 2.86 and 4 at 2.93 Å) and 4 Rh at 2.95 Å [distorted cuboctahedron]", "In2": "8 Mg (4 at 3.08 and 4 at 3.40 Å) and 4 In at 3.10 Å [cuboctahedron]", "In3": "4 In (2 at 3.03 and 2 at 3.10 Å) and 8 Mg (2 at 3.11, 2 at 3.19 and 4 at 3.29 Å) [cuboctahedron]"}, "shortest_distances_of_other_pairs_Å": {"Rh–Rh": 3.35}, "lowest_mixture_of_other_formulas": [{"formula": "Mg3RhIn", "space_group": "Cmcm", "share_of_atoms": 0.556, "formation_energy_eV_per_atom": -0.377, "structure_is_by_analogy": true}, {"formula": "Mg2RhIn3", "space_group": "Pmma", "share_of_atoms": 0.333, "formation_energy_eV_per_atom": -0.337, "structure_is_by_analogy": true}, {"formula": "MgIn", "space_group": "P4/mmm", "share_of_atoms": 0.111, "formation_energy_eV_per_atom": -0.136, "structure_is_from": "the Materials Project"}], "energy_above_that_mixture_meV_per_atom": 56}, "structure": {"cell": {"a": 4.343, "b": 13.082, "c": 8.285}, "sites": [["Mg", "4k", 0, 0, 0.237], ["Mg", "8n", 0, 0.3224, 0.2012], ["Rh", "4i", 0, 0.1527, 0], ["In", "2b", 0.5, 0, 0], ["In", "2c", 0.5, 0, 0.5], ["In", "4j", 0, 0.1691, 0.5]], "relaxed_in": "r²SCAN", "before_relaxation": {"source": "a calculated one from the Alexandria database", "space_group": "P2/m", "cell": {"a": 4.366, "b": 8.286, "c": 7.003, "beta": 107.35}, "sites": [["Mg", "2i", 0, 0.2379, 0], ["Mg", "4o", 0.3205, 0.2001, 0.6441], ["Rh", "2m", 0.1527, 0, 0.3026], ["In", "1d", 0.5, 0, 0], ["In", "1e", 0.5, 0.5, 0], ["In", "2n", 0.1697, 0.5, 0.3376]]}}, "notes_on_the_results": {"notes": ["DFT reaches this structure both by itself and after a learned potential has taken the relaxation's first steps. No distortion of lower symmetry was looked for, except any that an order of spins or orbitals brings, so the crystal may be unstable against one.", "The crystal's relaxation began in space group P2/m with 12 atoms in the primitive cell, and ended within 0.03 Å of the higher symmetry of space group Cmmm.", "No lower state came from starting with parallel or opposed spins."]}, "run_times": {"relaxation_and_ground_state": ["The learned potential PET-MAD, first guess at the structure, which DFT may not use (12 atoms): 10 s on 4 vCPUs (AMD EPYC).", "r²SCAN single point, 7 runs (12 atoms): from 11 s (144 k-points, light settings) to 37 s (144 k-points, spin-polarised, light settings) on 4 vCPUs (AMD EPYC), summing to 2.5 min.", "r²SCAN single point, 5 runs: from 10 s (12 atoms, 400 k-points) to 25 s (24 atoms, 72 k-points, spin-polarised, light settings) on 16 vCPUs (AMD EPYC), summing to 75 s.", "r²SCAN relaxation, 6 runs (12 atoms): from 9 s (60 k-points, 7 steps) to 31 s (162 k-points, 11 steps) on 16 vCPUs (AMD EPYC), summing to 1.9 min.", "r²SCAN single point with band energies (12 atoms, 225 k-points, bands at 168 k-points): 13 s on 16 vCPUs (AMD EPYC).", "Together these used 64 vCPU-minutes."]}}